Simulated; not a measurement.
{"formula": "Ca2Ag2Ge", "space_group": "C2/m", "property": "plasma frequency and Fermi velocity", "method": {"name": "r²SCAN", "program": "The DFT code and BoltzTraP2 26.3.1", "known_error": "In our tests on 28 metals, its plasma frequencies missed the measured ones by 13% in the median and were mostly too high, most of all in the magnets Fe and FeSn, at 1.7 and 2.6 times the measured."}, "notes": ["BoltzTraP2 interpolated the bands from 1909 irreducible k-points. The sums over the Fermi surface are at 300 K, without spin–orbit coupling. The plasma frequency is Drude's, unscreened. All electrons are taken to have one mean free path λ, which isn't calculated. Correlations that make electrons heavier are left out."], "structure": {"cell": {"a": 10.741, "b": 4.434, "c": 11.195, "beta": 115.4}, "sites": [["Ca", "4i", 0.0165, 0, 0.3422], ["Ca", "4i", 0.1974, 0, 0.1169], ["Ag", "4i", 0.3486, 0, 0.4446], ["Ag", "4i", 0.4868, 0, 0.1163], ["Ge", "4i", 0.2764, 0, 0.6645]], "relaxed_in": "r²SCAN", "starting_structure": "a calculated one from the Alexandria database"}, "values": {"plasma_frequency_eV": 3.31, "rms_fermi_velocity_1e5_m_per_s": 3.87, "resistivity_times_mean_free_path_1e-16_ohm_m2": 19.7, "lowest_plasma_frequency_eV": 2.24, "highest_plasma_frequency_eV": 3.9, "resistivity_times_mean_free_path_along_best_axis_1e-16_ohm_m2": 14.0, "resistivity_times_mean_free_path_along_worst_axis_1e-16_ohm_m2": 39.1}, "ground_state": {"method": "r²SCAN", "program": "dft", "energy_above_hull_meV_per_atom": 96, "magnetic_order": "none"}, "notes_on_the_results": {"notes": ["The plasma frequency is 3.90 eV along b, 3.57 at 12° from the normal to the ab plane and 2.24 at 12° from a, with a root mean square of 3.31. On their own k-mesh, these sums have 0.68 states per eV and atom at the Fermi level.", "The resistivity times λ is 14.0 × 10⁻¹⁶ Ω m² along b, 18.1 at 15° from the normal to the ab plane and 39.1 at 15° from a, with a harmonic mean of 19.7."]}, "run_times": {"this_property": ["r²SCAN single point with band energies, 8 runs (10 atoms, 200 k-points): from 16 s (bands at 257 k-points) to 39 s (bands at 955 k-points) on 16 vCPUs, summing to 3.7 min.", "BoltzTraP2, band interpolation and Boltzmann transport, 4 runs (10 atoms, 7 bands): from 3 s (112 irreducible k-points) to 21 s (1,909 irreducible k-points) on 4 vCPUs (AMD EPYC), summing to 33 s.", "Together these used 61 vCPU-minutes."]}}